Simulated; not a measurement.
{"formula": "Ti3Ni4", "space_group": "R-3", "property": "surface energy and work function", "of": {"face": "(1 0 -1 1)", "terminations": ["Ni, with Ti2Ni at 0.36 Å beneath it as cut", "Ni, with Ti at 0.09 Å beneath it as cut"]}, "method": {"name": "r²SCAN on a slab", "program": "dft", "known_error": "In our r²SCAN tests, work functions were 0.2 eV too low on average and up to 0.7 (37 faces of 16 crystals), and five elements' mean surface energies within 21% of measurement; compounds' are untested."}, "notes": ["The slab has no spin, so any moment that Ni would take up at the face is left out.", "The surface stress is rough: in our test on one face of a metal, it went from 0.8 to 1.9 N/m with the mesh and the thickness.", "The slab's two sides differ, so its energy and stress are their means, and any pair of numbers is in the order of the terminations.", "The slab is bare and stoichiometric. A learned potential (PET-OMat) chose its cut and starting positions, from which r²SCAN relaxed it, with its middle held. A reconstruction may have been missed, and no other thickness was tried."], "values": {"mean_surface_energy_J_per_m2": 2.34, "work_function_eV": [4.26, 3.75], "mean_tensile_surface_stress_averaged_over_directions_N_per_m": 2.0, "outer_atoms_move_out_from_slab_middle_A": [{"Ni": -0.15}, {"Ni": -0.33}]}, "structure": {"cell": {"a": 11.158, "c": 5.004}, "sites": [["Ti", "18f", 0.0427, 0.2193, 0.2181], ["Ni", "3a", 0, 0, 0], ["Ni", "3b", 0, 0, 0.5], ["Ni", "18f", 0.0524, 0.2649, 0.7072]], "relaxed_in": "r²SCAN", "starting_structure": "a calculated one from the Materials Project", "slab": {"atoms": 42, "thickness_A": 13.3, "surface_cell": {"a": 6.65, "b": 6.65, "gamma": 113.9}}}, "ground_state": {"method": "r²SCAN", "program": "dft", "energy_above_hull_meV_per_atom": 16, "magnetic_order": "none"}, "notes_on_the_results": {"notes": ["The cut breaks 37.1 Ti–Ni (2.42 to 2.73 Å), 14.8 Ti–Ti (3.13 to 3.18 Å) and 12.4 Ni–Ni (2.50 to 2.90 Å) bonds per nm², for the two new faces together.", "Another cut of this face gives 2.36 J/m², as the mean of its two sides.", "Another cut of this face gives 2.36 J/m²."]}, "run_times": {"this_property": ["The learned potential PET-OMat, first guess at the structure, which DFT may not use (14 atoms): 8 s on 4 vCPUs (Intel Xeon).", "The learned potential PET-OMat, screening and relaxations of candidate slabs, 4 runs: from 83 s (at most 112 atoms, 1 face) to 4.6 min (at most 112 atoms, 13 faces) on 16 vCPUs, summing to 11 min.", "r²SCAN relaxation in a fixed cell, 6 runs (cell with vacuum): from 54 s (28 atoms, 48 k-points, 4 steps) to 3.0 min (70 atoms, 24 k-points, 7 steps) on 16 vCPUs (AMD EPYC), summing to 14 min.", "r²SCAN single point, 11 runs: from 43 s (14 atoms, 1,215 k-points) to 3.8 min (14 atoms, 1,364 k-points) on 16 vCPUs, summing to 24 min.", "Together these used 13 vCPU-hours.", "These runs were for 6 cuts of its faces together."]}}